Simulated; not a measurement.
{"formula": "LiHg2I", "space_group": "Cmcm", "property": "optical response and colour of a metal", "method": {"name": "r²SCAN+rVV10", "program": "dft", "known_error": "In our tests on 21 metals, its reflectance near 633 nm missed the measured one by 4 percentage points in the median, but by 19 to 28 in copper, TiN and AuAl₂, and in an earlier test by 38 in VN."}, "notes": ["The spectrum is that of independent particles, without local fields or spin–orbit coupling. The free electrons' damping isn't calculated, but taken as 0.1 eV. The transitions between bands are smeared by 0.1 eV, and their lifetimes, which would smooth peaks and dips, are left out.", "A reflectance is a flat surface's at normal incidence, and the colour is that of its mirror reflection in daylight. They and ε are means over polarisations. The film is free-standing and has that mean ε, and the sunlight is AM1.5G. The sphere is far smaller than the wavelength, and a value for a range is a mean over photon energy.", "Local fields would change ε most for light polarised perpendicular to its layers.", "The lowest plasmon is taken as the first energy at which ε₁ rises through zero with an ε₂ under 2, or under 5 if that zero is sharp. The strongest peak of energy loss can lie far higher."], "caution": "The crystal's structure or ground state is in some doubt; see the notes after the results.", "structure": {"cell": {"a": 4.193, "b": 26.152, "c": 4.102}, "sites": [["Li", "4c", 0, 0.2019, 0.25], ["Hg", "4c", 0, 0.5473, 0.25], ["Hg", "4c", 0, 0.9343, 0.25], ["I", "4c", 0, 0.3107, 0.25]], "relaxed_in": "r²SCAN+rVV10", "starting_structure": "a calculated one from the Alexandria database"}, "values": {"unscreened_plasma_energy_of_free_electrons_eV": 3.34, "least_unscreened_plasma_energy_over_polarisations_eV": 0.1, "polarisation_of_plasmon_and_onset": "along c", "lowest_plasmon_eV": 4.11, "interband_onset_eV": 0.66, "width_of_clear_window_above_plasmon_eV": 0.0, "reflectance_percent": {"450 nm": 49, "550 nm": 49, "633 nm": 48, "650 nm": 47}, "permittivity_at_633_nm": {"ε1": -0.43, "ε2": 15}, "interband_ε2": {"0.5 eV": 3.0, "0.75 eV": 4.6, "1 eV": 5.6, "1.25 eV": 5.0, "1.5 eV": 16, "2 eV": 14, "3 eV": 5.1, "5 eV": 4.7}, "plasmonic_quality_−ε1/ε2_at_633_nm": 0.03, "colour_CIELAB": {"L*": 75, "a*": 2, "b*": 0, "C*": 2}, "sunlight_absorbed_by_an_opaque_piece_percent": 55, "daylight_through_a_10_nm_film_percent": 42, "width_of_hyperbolic_range_eV": 0.66, "absorption_of_a_small_sphere_in_water_um2_per_um3": {"400 to 700 nm": 22, "700 to 1350 nm": 4.5}, "mean_interband_ε2_from_800_to_2500_nm": 6.5}, "ground_state": {"method": "r²SCAN+rVV10", "program": "dft", "energy_above_hull_meV_per_atom": 81, "magnetic_order": "none"}, "notes_on_the_results": {"notes": ["The free electrons' plasma energy is 3.34 eV (3.6 along a, 0.1 along b and 4.5 along c). The plasmon is given for light polarised along c, where the crystal conducts best. That polarisation's ε₁ first rises through zero at 1.24 eV, but with an ε₂ of 11 that is too damped to count as a plasmon. The lowest zero that is sharp, or has little loss, is the plasmon at 4.11 eV. By axis, the lowest plasmons are: none under 8 eV (a zero at 0.95 eV is too damped) along a, none under 8 eV (a zero at 6.32 eV is too damped) along b and 4.11 eV (a zero at 1.24 eV is too damped) along c.", "Up to 8 eV, the mean ε₂ of the transitions between bands has local peaks of 18 at 1.7 eV and 6.0 at 4.8 eV. For light polarised along c, the ε₂ of the transitions between bands first reaches 1 at 0.66 eV. It is over 1 at the plasmon, so no clear window, in which it would stay under 1, opens there.", "At 633 nm, by axis, ε is −4.0 + 21i along a, 8.9 + 1.4i along b and −6.2 + 21i along c. Depending on the polarisation, it reflects 58% along a, 25% along b and 61% along c, a contrast of 35 points by the unrounded values.", "Between 0.5 and 5 eV, a small sphere of it in water absorbs with its most prominent peak at 3.32 eV, where its cross-section for each volume is 76 μm² per μm³ and ε is −2.4 + 2.5i for the polarisation that absorbs most. The sphere's plasmon needs ε₁ near −3.5 and a small ε₂.", "From 2.64 eV to 3.30 eV the crystal is hyperbolic: ε₁ is negative for one polarisation and positive for another, and in both larger in size than ε₂. The loss matters least at 2.92 eV, where ε is −5.3 + 6.7i along a, 8.0 + 5.3i along b and −4.7 + 4.0i along c. Its lower end is set by the negative ε₁, and just beyond it ε is −6.6 + 6.7i along c. Its upper end is set by the negative ε₁, and just beyond it ε is −2.5 + 2.5i along c. The next widest such range is from 0.30 to 0.78 eV.", "The remaining notes are on the crystal's structure and ground state.", "The crystal's relaxation moved far from the starting structure."]}, "run_times": {"this_property": ["r²SCAN+rVV10 single point with independent-particle optics (8 atoms, 288 k-points, 144-point k-mesh for the optics, 124 bands, k·p interpolation between the k-points): 59 s on 4 vCPUs (AMD EPYC)."]}}